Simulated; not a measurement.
{"formula": "As2O5", "space_group": "P4_12_12", "property": "point defect", "of": {"defect": "Si on As's site", "site": ["As", "4a", 0.7159, 0.7159, 0]}, "method": {"name": "r²SCAN supercell at one k-point, searched from several starting structures in PBEsol, corrected for its size, and set against HSE06's band edges", "program": "VASP 6.6.1, with our DFT code for the band edges and the permittivity, and pydefect 0.10.1 for the correction", "known_error": "Twenty-four acceptors' levels were 0.26 eV from measured ones on average, and mostly too deep, and localised holes were up to 0.8 eV too deep; formation energies were 0.5 eV off for Schottky and Frenkel pairs, nearly all in halides, and a like calculation of neutral oxygen vacancies was 0.8 eV off."}, "notes": ["Charges from +1 to −1 were calculated, in a supercell of 84 atoms whose images lie 9.8 Å apart. There, at one mean-value k-point, away from Γ, VASP relaxed twelve defect structures with PBEsol, and then, with r²SCAN, the best at each charge that the defect held. A relaxation stops, often at its first step in the second functional, once it is predicted to gain under 4 meV more in the first or 8 meV in the second, and that gain is counted. One that runs out of steps may have up to 50 meV left. The size correction (after Kumagai and Oba) uses a static permittivity of 8.1 to 10.7 by axis. Of two sites it is on the one that is lowest at a charge of −1, by 0.13 eV in PBEsol. Its other charges were started only there, and on another site its levels may differ.", "The remaining notes are on the crystal's structure and ground state.", "A measured crystal that otherwise matches it is reported with a distortion to a lower symmetry, which the calculated one lacks.", "The gap in r²SCAN is typically 20 to 30% too narrow, by our tests."], "caution": "Some of these results are doubtful; see the notes after them.", "values": {"host_band_gap_eV": 3.69, "stable_charges": [0, -1], "further_charges_may_be_stable": true, "transition_levels": [{"charges": "0/-1", "above_valence_band_eV": 1.28, "below_conduction_band_eV": 2.41, "kind": "hole localised at the defect"}], "formation_energy_with_fermi_level_at_valence_band_top_eV": {"+1": 2.84, "0": 2.1, "-1": 3.38}, "formation_energy_with_fermi_level_in_mid_gap_eV": 1.54, "growth_for_these_energies": {"chemical_potentials_from_elements_at_0_K_eV": {"Si": -7.0, "As": -1.65}, "in_equilibrium_with": ["solid AsO₂ from the Materials Project", "solid SiO₂ from the Materials Project"]}, "unpaired_electrons": {"0": 1, "-1": 0}, "capture_of_a_carrier": {"charge_before": 0, "captures": "electron", "zero_phonon_line_eV": 2.41, "relaxation_energy_eV": 1.19, "mean_phonon_energy_meV": 73, "huang_rhys_factor": 16.3, "classical_barrier_to_nonradiative_capture_eV": 0.31, "emission_peak_if_radiative_eV": 1.21, "emission_width_at_300_K_eV": 0.74}}, "structure": {"cell": {"a": 8.609, "c": 4.634}, "sites": [["As", "4a", 0.0978, 0.0978, 0], ["As", "4a", 0.7159, 0.7159, 0], ["O", "4a", 0.4444, 0.4444, 0], ["O", "8b", 0.0244, 0.7552, 0.6742], ["O", "8b", 0.1554, 0.264, 0.7692]], "relaxed_in": "r²SCAN", "starting_structure": "a measured one from the Crystallography Open Database"}, "ground_state": {"method": "r²SCAN", "program": "our DFT code", "energy_above_hull_meV_per_atom": 0, "magnetic_order": "none"}, "notes_on_the_results": {"notes": ["Aligned by the mean electrostatic potential, HSE06's valence-band top lies 0.91 eV below r²SCAN's, and its conduction-band bottom 0.38 eV above r²SCAN's, whose gap is 2.39 eV with the supercell's settings. Unless it is said below, a deep level stays put while those edges move, so its depth changes by that edge's shift.", "At the level (0/−1) the hole is localised on a single O (one with 1 As and 1 Si neighbours). Its energy is taken from the orbital that it empties, in the distorted cell with that orbital filled, since r²SCAN would spread it out, and moves with the valence-band top from r²SCAN to HSE06. It isn't known whether the defect can turn positive, since no starting structure put a second hole into the first one's distortion.", "At a charge of −1, it has 4 O at 1.61 to 1.63 Å, where As had 4 O at 1.68 to 1.70 Å. At a charge of 0 the defect has the localised hole. 67% of its orbital is on one O, with 20% in all on two more O nearby. The first O's bond to Si, of 1.61 Å, lengthens by 0.07 Å, and its bond to As, of 1.77 Å, lengthens by 0.12 Å.", "At a charge of +1 it or the atoms near it can rearrange, but the best such structure that was found misses being stable by 0.73 eV where it comes nearest: it has 5 O at 1.59 to 1.87 Å, where As had 4 O at 1.68 to 1.70 Å, and lies 0.9 Å off the site, and one O atom has moved 1.4 Å off its site, and two O have formed a bond of 1.53 Å.", "By these energies the crystal can't form from O₂ at 1000 K and 1 bar (−1.10 eV for O), so the growth that needs the least of that gas is taken, whether or not it is the best.", "At a charge of 0 the defect can capture an electron from the conduction-band bottom, which frees 2.41 eV. The atoms then move, by 2.0 amu^½ Å in mass-weighted distance, and give 1.19 eV to phonons, so the emission peaks at 1.21 eV. Of that relaxation, 0.36 eV is the correction for the cell's size, mostly for the ions' polarisation beyond it. The motion and its forces are only those within the cell. By the forces that set off that motion, the phonons' mean energy is 73 meV, and so the Huang–Rhys factor is 16. That makes the band 0.70 eV wide at half its height in the cold, and 0.74 eV at 300 K. The two states' parabolas cross 0.31 eV up, which is the classical barrier to capture without light. Any error in HSE06's gap passes into these energies. Stiff modes rule the phonons' mean energy, so the Huang–Rhys factor is a lower bound. In our tests in GaN, this method's emission peaks were 0.15 to 0.9 eV too low.", "By this method a hole also traps itself in the perfect crystal, by 0.80 eV, so no more than the rest of its depth binds it to the defect.", "With the Fermi level less than 0.31 eV below the conduction-band bottom its energy is below zero, so it would form until it had pushed the Fermi level back.", "Only the nearest neighbours are listed, so longer bonds may be left out. HSE06 often makes so wide a gap too narrow, by a few tenths of an eV or, in the widest, by over 2 eV, so levels may lie further from one edge or both than is given, and one just inside the true gap may be missed. The edges' error also passes into the formation energies of charged states, and of those with a shallow or localised carrier."]}, "run_times": {"this_property": ["Our DFT code, r²SCAN single point (28 atoms, 24 k-points): 13 s on 4 vCPUs (AMD EPYC).", "Our DFT code, HSE06 single point (28 atoms, 45 k-points): 75 s on 16 vCPUs (AMD EPYC).", "Our DFT code, r²SCAN single point with band energies (28 atoms, 64 k-points, bands at 4 k-points): 26 s on 4 vCPUs (AMD EPYC).", "Our DFT code, r²SCAN DFPT Γ-point phonons, permittivity and Born charges with their ground state (28 atoms, 54 k-points, further k-points of its own for the field's response): 1.9 min on 16 vCPUs (AMD EPYC).", "pydefect, finite-size charge corrections, 17 runs: 2 to 5 s each on 4 vCPUs (AMD EPYC), summing to 48 s.", "Its runs, timed or not, include those on the perfect crystal, and any on an element, but not those behind its hull of competing phases."]}}